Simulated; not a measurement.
{"formula": "Ni5Al", "space_group": "C2/m", "property": "electric field gradients and quadrupole couplings", "method": {"name": "r²SCAN", "program": "our DFT code", "known_error": "In our tests on 74 crystals, none a known magnet or with a U, 83 quadrupole couplings lay typically 10% from the measured ones, but small ones can be far off, and in four salts with nearly degenerate d orbitals Fe's Mössbauer splittings were mostly 1.6 to 3 times too large."}, "notes": ["The gradients are for atoms at rest. Vzz is the tensor's principal value of largest size. A coupling is the size of eQVzz/h, for the isotope's tabulated quadrupole moment Q (Stone, IAEA, INDC(NDS)-0833, 2021). A site's number counts its element's sites in the structure's order.", "The gradients are those of the magnetic state, whose order, uneven filling of the orbitals or slight distortion can give a site a gradient or an asymmetry that the structure's symmetry forbids. Where it makes a site's atoms differ, the largest is given. An NQR line leaves out the hyperfine field of that order, which would split it.", "The remaining notes are on the crystal's structure and ground state.", "r²SCAN can give a metal moments that are too large, or that the real one lacks, and can choose the wrong order."], "caution": "Some of these results are doubtful; see the notes after them.", "values": {"sites": {"Ni1": {"Vzz_1e21_V_per_m2": 1.02, "asymmetry": 0.61, "isotope": "61Ni", "quadrupole_coupling_size_MHz": 4.0, "highest_NQR_line_MHz": 2.12}, "Ni2": {"Vzz_1e21_V_per_m2": 0.56, "asymmetry": 0.99, "isotope": "61Ni", "quadrupole_coupling_size_MHz": 2.21, "highest_NQR_line_MHz": 1.28}, "Ni3": {"Vzz_1e21_V_per_m2": 0.98, "asymmetry": 0.74, "isotope": "61Ni", "quadrupole_coupling_size_MHz": 3.86, "highest_NQR_line_MHz": 2.1}, "Al": {"Vzz_1e21_V_per_m2": -0.24, "asymmetry": 0.44, "Vzz_axis": "at 53° to its shortest bond (to Ni)", "isotope": "27Al", "quadrupole_coupling_size_MHz": 0.844, "highest_NQR_line_MHz": 0.244}}}, "structure": {"cell": {"a": 7.809, "b": 3.522, "c": 4.957, "beta": 107.57}, "sites": [["Ni", "2a", 0, 0, 0], ["Ni", "4i", 0.3324, 0, 0.1626], ["Ni", "4i", 0.3336, 0, 0.67], ["Al", "2c", 0, 0, 0.5]], "relaxed_in": "r²SCAN", "starting_structure": "a calculated one from the Alexandria database"}, "ground_state": {"method": "r²SCAN", "program": "our DFT code", "energy_above_hull_meV_per_atom": 36, "magnetic_order": "ferromagnetic"}, "notes_on_the_results": {"notes": ["By Löwdin's projections, Al's p orbital along the axis of Vzz holds 0.92 electrons, and the two across it 0.89 each on average. These counts move charge from anions to cations, so they compare only between sites with like neighbours, and to about 0.03 electron. In our tests an imbalance of under 0.2 electron followed the gradient poorly.", "The gradient at Ni1, Ni2 and Ni3 is less sure than the known error says. In our repeats of gradients over 0.3 × 10²¹ V/m² that passed our other checks, our DFT code's and VASP's sizes differed by over a quarter at 17 of 48 sites of Ni and 12 of 44 of Ir, against 4% of all others.", "At Ni1, Ni2 and Ni3, a coarser mesh of k-points may change the gradient by up to a quarter, or by 0.04 × 10²¹ V/m² where it is small.", "Where the asymmetry is near 1, Vzz's sign and axis say little.", "The remaining notes are on the crystal's structure and ground state.", "Another structure of this formula, one from Alexandria in space group Cmmm, lies 19 meV per atom below the crystal."]}, "run_times": {"this_property": ["Our DFT code, r²SCAN single point with electric field gradients, 2 runs (6 atoms, spin-polarised): 69 s (3,240 k-points) and 2.0 min (6,480 k-points) on 16 vCPUs (AMD EPYC).", "Our DFT code, r²SCAN single point (6 atoms, 1,568 k-points, spin-polarised): 50 s on 16 vCPUs (AMD EPYC).", "Together these used 65 vCPU-minutes."]}}